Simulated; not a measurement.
{"material": "amorphous Al₀.₇Sm₀.₃O₁.₅ on SiGe", "family": "amorphous insulators on silicon, germanium and other cubic channels", "design": {"channel": "SiGe", "host": "Al", "guest": "Sm", "share": 0.3, "nitrogen": 0}, "what": "one periodic stack of amorphous Al₀.₇Sm₀.₃O₁.₅ and SiGe(001), with two interfaces", "formula": "Al35Sm15Ge44O91Si44", "method": "A stack is periodic, with two abrupt interfaces on SiGe(001), and has no native oxide, interlayer, hydrogen or fixed charge. The insulator has just enough extra anions to take the electrons of the faces' cut bonds. The channel is an unstrained, ordered cell of eight atoms, and not a random alloy. The insulator was melted and quenched between the faces by the learned potential PET-MAD, with every mass set to 25 u, under restraints that keep the channel whole, its back bonds free of anions, the anions apart and the film unpolarised. Then r²SCAN relaxed it for up to about eight steps at one k-point, with the channel's inner planes held, and lined up the two sides by the potentials at their atoms. The insulator's edges are medians over 6 cells of the glass alone, which PET-MAD quenched and r²SCAN relaxed. They are from PBE0 with 1/ε∞ of exact exchange, in one snapshot of PET-MAD's zero-point and 300 K vibrations. The channel's edges are HSE06's at r²SCAN's lattice, with the valence edge raised as spin–orbit coupling raises r²SCAN's. The code is our DFT code, but for the channel's lattice and spin–orbit shift and the glass's ε∞, which are VASP's.", "check_against_measurements": {"summary": "This method failed its check, against internal photoemission from one group on 12 channels and photoemission from seven groups on silicon. Between channels, a change in the insulator's conduction edge over the channel's valence edge was 0.68 eV off (root mean square), where 0.5 was allowed and predicting no change gives 0.70. A change of insulator was 0.69 eV off for electrons, against 0.64, and 0.87 for holes, against 0.92. Without silica, both were about twice as far off as predicting no change. Against internal photoemission, the conduction edges of insulators other than silica lay 0.5 eV too low on silicon, on average, and 0.5 eV too high on germanium. Barriers for holes were 0.7 eV too high on average, and Al₂O₃'s and HfO₂'s on silicon 0.9 to 2.3 eV too high. Nine of the alloy channels weren't compared, SiGe among them. The channel's gap, which the barrier for electrons subtracts, is unchecked, as are the density, the permittivity and the bonds.", "properties": {}}, "known_limit": "Where our DFT code holds a lanthanide's 4f shell in the core, it uses pslibrary's PAW files with an added f projector. That projector was set by agreement with VASP, so a repeat in VASP isn't wholly independent.", "caveats": ["The potential feels no long-range field, and it sets where the ions near the interface end up, and so the interface's dipole. Melting eight pairs again in r²SCAN moved their mean barriers by up to 0.7 eV, and the standard errors leave that out.", "A stack has a gap if r²SCAN gives it over 0.3 eV at its one k-point. The others are averaged in, and the mean is unsound if they are the majority.", "The learned potential treated Sm as Y. DFT has Sm with its 4f shell in the core, so the edges leave out any 4f levels.", "By our own rule, a cell is partly crystallised if its cations' strongest Bragg peak is over half a perfect crystal's. Glassy ones have 0.15 to 0.4 of it, and some lie between.", "The hybrid's gaps of these glasses can miss those of real films by about 2 eV either way. Silica's is 9.9 eV against a measured 8.9 (Afanas'ev and Stesmans, 2000)."], "this_stack": {"electron_barrier_ev": 1.77, "hole_barrier_ev": 3.933, "r2scan_gap_at_one_k_point_ev": 1.095}, "mean_of_all_stacks": {"electron_barrier_ev": 2.265, "hole_barrier_ev": 3.437, "percent_with_a_gap": 90.0}, "partly_crystallised": false, "strongest_bragg_peak_of_the_cations": 0.261, "mean_atom_of_the_channel_faces": {"bonds_to_insulator_anions": 2.062, "bonds_to_insulator_cations": 0.062, "bonds_along_the_face": 0.0, "share_with_under_four_bonds": 0.0}, "largest_force_left_ev_angstrom": 0.097, "quench_ps": 13.8, "structure_from_learned_potential": {"lattice_angstrom": [[11.106, 0.0, 0.0], [0.0, 11.106, 0.0], [0.0, 0.0, 31.488]], "sites_fractional": [["Si", 0.9875, 0.9905, 0.4405], ["Ge", 0.2932, 0.2701, 0.4389], ["Si", 0.026, 0.5165, 0.4402], ["Ge", 0.2296, 0.7321, 0.4381], ["Si", 0.5306, 0.0149, 0.4477], ["Ge", 0.7241, 0.2429, 0.4479], ["Si", 0.4874, 0.4857, 0.4364], ["Ge", 0.7842, 0.7829, 0.4388], ["Si", 0.129, 0.3723, 0.399], ["Ge", 0.3956, 0.1177, 0.3976], ["Si", 0.1194, 0.8795, 0.3963], ["Ge", 0.3798, 0.627, 0.3952], ["Si", 0.6225, 0.373, 0.3955], ["Ge", 0.8768, 0.1336, 0.4008], ["Si", 0.6257, 0.8818, 0.3987], ["Ge", 0.8878, 0.6256, 0.3957], ["Si", 0.0043, 0.251, 0.3548], ["Ge", 0.251, 0.0036, 0.3543], ["Si", 0.0054, 0.7532, 0.3514], ["Ge", 0.2476, 0.5004, 0.3528], ["Si", 0.5056, 0.2481, 0.3516], ["Ge", 0.7498, 0.0068, 0.3541], ["Si", 0.5069, 0.7535, 0.3538], ["Ge", 0.7488, 0.5028, 0.3534], ["Si", 0.1223, 0.125, 0.3086], ["Ge", 0.3778, 0.375, 0.3086], ["Si", 0.1223, 0.625, 0.3086], ["Ge", 0.3778, 0.875, 0.3086], ["Si", 0.6223, 0.125, 0.3086], ["Ge", 0.8778, 0.375, 0.3086], ["Si", 0.6223, 0.625, 0.3086], ["Ge", 0.8778, 0.875, 0.3086], ["Si", 0.0027, 0.0, 0.2645], ["Ge", 0.2472, 0.25, 0.2645], ["Si", 0.0027, 0.5, 0.2645], ["Ge", 0.2472, 0.75, 0.2645], ["Si", 0.5027, 0.0, 0.2645], ["Ge", 0.7472, 0.25, 0.2645], ["Si", 0.5027, 0.5, 0.2645], ["Ge", 0.7472, 0.75, 0.2645], ["Si", 0.1223, 0.375, 0.2204], ["Ge", 0.3778, 0.125, 0.2204], ["Si", 0.1223, 0.875, 0.2204], ["Ge", 0.3778, 0.625, 0.2204], ["Si", 0.6223, 0.375, 0.2204], ["Ge", 0.8778, 0.125, 0.2204], ["Si", 0.6223, 0.875, 0.2204], ["Ge", 0.8778, 0.625, 0.2204], ["Si", 0.0027, 0.25, 0.1764], ["Ge", 0.2472, 0.0, 0.1764], ["Si", 0.0027, 0.75, 0.1764], ["Ge", 0.2472, 0.5, 0.1764], ["Si", 0.5027, 0.25, 0.1764], ["Ge", 0.7472, 0.0, 0.1764], ["Si", 0.5027, 0.75, 0.1764], ["Ge", 0.7472, 0.5, 0.1764], ["Si", 0.1223, 0.125, 0.1323], ["Ge", 0.3778, 0.375, 0.1323], ["Si", 0.1223, 0.625, 0.1323], ["Ge", 0.3778, 0.875, 0.1323], ["Si", 0.6223, 0.125, 0.1323], ["Ge", 0.8778, 0.375, 0.1323], ["Si", 0.6223, 0.625, 0.1323], ["Ge", 0.8778, 0.875, 0.1323], ["Si", 0.0083, 0.9982, 0.0893], ["Ge", 0.254, 0.2396, 0.0876], ["Si", 0.0028, 0.5041, 0.0877], ["Ge", 0.2441, 0.7476, 0.0859], ["Si", 0.502, 0.0027, 0.0886], ["Ge", 0.7386, 0.2524, 0.088], ["Si", 0.5037, 0.5005, 0.0859], ["Ge", 0.7537, 0.7402, 0.0861], ["Si", 0.1143, 0.363, 0.0491], ["Ge", 0.4063, 0.1428, 0.0407], ["Si", 0.1218, 0.8782, 0.0408], ["Ge", 0.3737, 0.6201, 0.0408], ["Si", 0.6177, 0.3737, 0.0384], ["Ge", 0.8765, 0.1237, 0.0515], ["Si", 0.6189, 0.8687, 0.048], ["Ge", 0.899, 0.6332, 0.0366], ["Si", 0.9781, 0.2536, 0.0058], ["Ge", 0.2823, 0.989, 0.0045], ["Si", 0.9848, 0.7974, 0.9881], ["Ge", 0.2385, 0.4738, 0.0016], ["Si", 0.4853, 0.3226, 0.9792], ["Ge", 0.7642, 0.9842, 0.0098], ["Si", 0.4873, 0.7669, 0.0018], ["Ge", 0.7886, 0.4719, 0.9985], ["O", 0.7284, 0.4971, 0.7642], ["Al", 0.8517, 0.5844, 0.7514], ["O", 0.9849, 0.5077, 0.7378], ["Sm", 0.7611, 0.516, 0.4913], ["O", 0.085, 0.6041, 0.626], ["O", 0.6228, 0.1218, 0.461], ["Al", 0.7715, 0.81, 0.5424], ["Al", 0.3303, 0.1279, 0.6722], ["O", 0.318, 0.5329, 0.7981], ["O", 0.5565, 0.7094, 0.9612], ["O", 0.5974, 0.0118, 0.8151], ["O", 0.9799, 0.8071, 0.7193], ["O", 0.3367, 0.4531, 0.653], ["O", 0.3902, 0.3918, 0.4565], ["O", 0.8899, 0.706, 0.7862], ["O", 0.3148, 0.9803, 0.8189], ["Al", 0.7678, 0.6, 0.5961], ["O", 0.4069, 0.1143, 0.7655], ["Al", 0.8093, 0.2662, 0.862], ["Al", 0.8432, 0.0598, 0.603], ["O", 0.7328, 0.8711, 0.6925], ["Al", 0.8344, 0.4967, 0.8923], ["Sm", 0.5021, 0.641, 0.5351], ["O", 0.7278, 0.3233, 0.4968], ["Al", 0.5986, 0.5778, 0.9364], ["O", 0.7351, 0.4214, 0.854], ["O", 0.0474, 0.0039, 0.8966], ["O", 0.7531, 0.5258, 0.9423], ["O", 0.1518, 0.2143, 0.552], ["O", 0.0667, 0.3136, 0.673], ["O", 0.2619, 0.1557, 0.6255], ["O", 0.1269, 0.3746, 0.8303], ["O", 0.8621, 0.0251, 0.7959], ["O", 0.0437, 0.1631, 0.9737], ["O", 0.8714, 0.6954, 0.5666], ["Al", 0.6406, 0.9275, 0.8632], ["O", 0.7064, 0.7816, 0.8474], ["Al", 0.2423, 0.8398, 0.5367], ["Sm", 0.6177, 0.889, 0.6275], ["Sm", 0.3193, 0.3305, 0.8191], ["O", 0.334, 0.3418, 0.9763], ["Al", 0.5733, 0.6942, 0.8459], ["O", 0.8398, 0.4726, 0.6172], ["Al", 0.0232, 0.8074, 0.7735], ["O", 0.3817, 0.7966, 0.5615], ["Sm", 0.0693, 0.9372, 0.6745], ["O", 0.4002, 0.5566, 0.582], ["O", 0.7371, 0.2423, 0.8064], ["Sm", 0.0592, 0.2179, 0.6092], ["Al", 0.0458, 0.2939, 0.8675], ["O", 0.7016, 0.0736, 0.9715], ["O", 0.4963, 0.0169, 0.5833], ["O", 0.971, 0.8521, 0.8465], ["O", 0.1767, 0.4866, 0.9501], ["O", 0.2467, 0.0254, 0.9487], ["Al", 0.0078, 0.7223, 0.5973], ["O", 0.245, 0.3615, 0.7375], ["O", 0.5256, 0.4028, 0.8065], ["Al", 0.6277, 0.1147, 0.927], ["Al", 0.7672, 0.026, 0.6965], ["O", 0.5612, 0.5554, 0.4739], ["Al", 0.1196, 0.1067, 0.9308], ["O", 0.7752, 0.9978, 0.8775], ["O", 0.8127, 0.626, 0.6983], ["O", 0.7948, 0.9428, 0.57], ["Al", 0.1662, 0.1115, 0.5108], ["O", 0.1587, 0.246, 0.9046], ["O", 0.2435, 0.8418, 0.6606], ["Al", 0.3702, 0.3925, 0.7026], ["Al", 0.9185, 0.0138, 0.8573], ["O", 0.3476, 0.3994, 0.8828], ["Al", 0.4662, 0.5305, 0.7793], ["Al", 0.078, 0.8439, 0.8922], ["Sm", 0.2751, 0.6766, 0.619], ["O", 0.0542, 0.058, 0.4786], ["O", 0.3297, 0.8699, 0.7449], ["O", 0.2141, 0.1026, 0.7111], ["Al", 0.4886, 0.9098, 0.544], ["O", 0.1389, 0.7722, 0.5714], ["O", 0.4866, 0.9485, 0.4903], ["Sm", 0.3621, 0.1626, 0.5663], ["O", 0.7289, 0.0577, 0.6437], ["Al", 0.6849, 0.3939, 0.8012], ["Al", 0.8564, 0.7745, 0.685], ["Al", 0.3742, 0.8598, 0.6917], ["Sm", 0.5407, 0.3542, 0.8832], ["Al", 0.2612, 0.0066, 0.7635], ["O", 0.573, 0.5769, 0.8822], ["O", 0.0963, 0.9609, 0.7684], ["O", 0.0433, 0.7792, 0.942], ["O", 0.8905, 0.8924, 0.4587], ["Sm", 0.3204, 0.7717, 0.8123], ["O", 0.4771, 0.76, 0.6679], ["O", 0.6106, 0.8049, 0.5539], ["O", 0.1404, 0.7133, 0.7894], ["O", 0.1244, 0.6168, 0.453], ["O", 0.4716, 0.4972, 0.7251], ["O", 0.4428, 0.0119, 0.6838], ["Sm", 0.1277, 0.5183, 0.7837], ["O", 0.8515, 0.2144, 0.5897], ["O", 0.6619, 0.0967, 0.7344], ["Al", 0.5063, 0.119, 0.7223], ["O", 0.2794, 0.7685, 0.4889], ["O", 0.5101, 0.2188, 0.9443], ["Sm", 0.3736, 0.9005, 0.9106], ["O", 0.5154, 0.6706, 0.795], ["O", 0.2494, 0.9958, 0.5358], ["O", 0.2862, 0.1901, 0.4869], ["O", 0.6792, 0.5339, 0.5547], ["O", 0.9445, 0.1758, 0.8531], ["O", 0.9463, 0.8042, 0.6399], ["O", 0.8657, 0.88, 0.9838], ["O", 0.5932, 0.4603, 0.6375], ["O", 0.9225, 0.3668, 0.8905], ["Sm", 0.6067, 0.6039, 0.683], ["O", 0.5256, 0.4449, 0.9515], ["Sm", 0.9772, 0.4906, 0.6674], ["Al", 0.4474, 0.0705, 0.8187], ["O", 0.899, 0.621, 0.8718], ["O", 0.6949, 0.7026, 0.6288], ["Al", 0.8581, 0.7377, 0.8405], ["O", 0.4332, 0.2405, 0.6935], ["O", 0.4796, 0.8145, 0.8602], ["O", 0.2253, 0.8089, 0.8772], ["O", 0.4901, 0.3074, 0.5833], ["O", 0.5458, 0.9979, 0.9022], ["O", 0.6927, 0.225, 0.895], ["Al", 0.1328, 0.2549, 0.7202], ["Al", 0.9792, 0.0743, 0.7615], ["O", 0.9939, 0.042, 0.6221], ["O", 0.0491, 0.2116, 0.7631], ["O", 0.4403, 0.2001, 0.848], ["Al", 0.2526, 0.3689, 0.9243], ["O", 0.8886, 0.3522, 0.9836], ["O", 0.3875, 0.8643, 0.9817], ["Sm", 0.6995, 0.34, 0.5873], ["Al", 0.7173, 0.0918, 0.7903], ["Al", 0.4496, 0.4347, 0.6139], ["O", 0.945, 0.4726, 0.4788], ["O", 0.9163, 0.0526, 0.7105], ["O", 0.7531, 0.7314, 0.4922]]}, "structure_after_r2scan": {"lattice_angstrom": [[11.106, 0.0, 0.0], [0.0, 11.106, 0.0], [0.0, 0.0, 31.488]], "sites_fractional": [["Si", 0.9847, 0.9915, 0.438], ["Ge", 0.2937, 0.2732, 0.4379], ["Si", 0.0276, 0.5139, 0.4412], ["Ge", 0.2322, 0.7273, 0.4377], ["Si", 0.5296, 0.0156, 0.447], ["Ge", 0.7203, 0.244, 0.4474], ["Si", 0.489, 0.481, 0.4334], ["Ge", 0.7814, 0.7878, 0.4384], ["Si", 0.1284, 0.3715, 0.3992], ["Ge", 0.3932, 0.1188, 0.3977], ["Si", 0.1218, 0.8772, 0.397], ["Ge", 0.3796, 0.6252, 0.3941], ["Si", 0.6215, 0.3678, 0.3937], ["Ge", 0.8731, 0.1357, 0.4001], ["Si", 0.6246, 0.8826, 0.3984], ["Ge", 0.8847, 0.6246, 0.3976], ["Si", 0.0034, 0.2515, 0.3543], ["Ge", 0.2505, 0.0019, 0.3538], ["Si", 0.0044, 0.7514, 0.3522], ["Ge", 0.246, 0.4984, 0.3522], ["Si", 0.5034, 0.2448, 0.3504], ["Ge", 0.7487, 0.007, 0.3535], ["Si", 0.5061, 0.7535, 0.3532], ["Ge", 0.7487, 0.5017, 0.3533], ["Si", 0.1223, 0.125, 0.3086], ["Ge", 0.3778, 0.375, 0.3086], ["Si", 0.1223, 0.625, 0.3086], ["Ge", 0.3778, 0.875, 0.3086], ["Si", 0.6223, 0.125, 0.3086], ["Ge", 0.8778, 0.375, 0.3086], ["Si", 0.6223, 0.625, 0.3086], ["Ge", 0.8778, 0.875, 0.3086], ["Si", 0.0027, 0.0, 0.2645], ["Ge", 0.2472, 0.25, 0.2645], ["Si", 0.0027, 0.5, 0.2645], ["Ge", 0.2472, 0.75, 0.2645], ["Si", 0.5027, 0.0, 0.2645], ["Ge", 0.7472, 0.25, 0.2645], ["Si", 0.5027, 0.5, 0.2645], ["Ge", 0.7472, 0.75, 0.2645], ["Si", 0.1223, 0.375, 0.2204], ["Ge", 0.3778, 0.125, 0.2204], ["Si", 0.1223, 0.875, 0.2204], ["Ge", 0.3778, 0.625, 0.2204], ["Si", 0.6223, 0.375, 0.2204], ["Ge", 0.8778, 0.125, 0.2204], ["Si", 0.6223, 0.875, 0.2204], ["Ge", 0.8778, 0.625, 0.2204], ["Si", 0.0027, 0.25, 0.1764], ["Ge", 0.2472, 0.0, 0.1764], ["Si", 0.0027, 0.75, 0.1764], ["Ge", 0.2472, 0.5, 0.1764], ["Si", 0.5027, 0.25, 0.1764], ["Ge", 0.7472, 0.0, 0.1764], ["Si", 0.5027, 0.75, 0.1764], ["Ge", 0.7472, 0.5, 0.1764], ["Si", 0.1223, 0.125, 0.1323], ["Ge", 0.3778, 0.375, 0.1323], ["Si", 0.1223, 0.625, 0.1323], ["Ge", 0.3778, 0.875, 0.1323], ["Si", 0.6223, 0.125, 0.1323], ["Ge", 0.8778, 0.375, 0.1323], ["Si", 0.6223, 0.625, 0.1323], ["Ge", 0.8778, 0.875, 0.1323], ["Si", 0.0033, 0.002, 0.0902], ["Ge", 0.2522, 0.2423, 0.0882], ["Si", 0.0003, 0.5063, 0.0876], ["Ge", 0.2418, 0.7499, 0.0866], ["Si", 0.4998, 0.004, 0.0887], ["Ge", 0.7341, 0.2559, 0.0883], ["Si", 0.5014, 0.5012, 0.0864], ["Ge", 0.7527, 0.7426, 0.0863], ["Si", 0.112, 0.3648, 0.0495], ["Ge", 0.4048, 0.1479, 0.0409], ["Si", 0.1172, 0.8825, 0.0423], ["Ge", 0.3704, 0.62, 0.042], ["Si", 0.6122, 0.3766, 0.0375], ["Ge", 0.8698, 0.1258, 0.0521], ["Si", 0.619, 0.8714, 0.0477], ["Ge", 0.8958, 0.6368, 0.036], ["Si", 0.9718, 0.258, 0.0077], ["Ge", 0.2768, 0.9955, 0.0084], ["Si", 0.9814, 0.8027, 0.9904], ["Ge", 0.2356, 0.4765, 0.0029], ["Si", 0.4808, 0.3296, 0.979], ["Ge", 0.7592, 0.9897, 0.0084], ["Si", 0.4817, 0.7681, 0.0045], ["Ge", 0.7828, 0.4781, 0.9976], ["O", 0.7137, 0.517, 0.7639], ["Al", 0.8443, 0.5949, 0.7511], ["O", 0.9752, 0.5092, 0.7466], ["Sm", 0.7734, 0.5335, 0.4938], ["O", 0.0711, 0.5921, 0.6221], ["O", 0.6205, 0.1225, 0.4625], ["Al", 0.7577, 0.8, 0.5449], ["Al", 0.3335, 0.1332, 0.667], ["O", 0.283, 0.5255, 0.7976], ["O", 0.5333, 0.7191, 0.9586], ["O", 0.5905, 0.0212, 0.8134], ["O", 0.9704, 0.7989, 0.7102], ["O", 0.3451, 0.4618, 0.6496], ["O", 0.3898, 0.3946, 0.457], ["O", 0.8877, 0.721, 0.7839], ["O", 0.3005, 0.9943, 0.8129], ["Al", 0.7289, 0.5789, 0.6027], ["O", 0.4069, 0.1183, 0.7602], ["Al", 0.7941, 0.2755, 0.8602], ["Al", 0.8424, 0.0552, 0.5994], ["O", 0.7374, 0.8807, 0.6905], ["Al", 0.8218, 0.5051, 0.8896], ["Sm", 0.4822, 0.6471, 0.5252], ["O", 0.727, 0.3258, 0.4967], ["Al", 0.5871, 0.586, 0.9352], ["O", 0.7252, 0.431, 0.8512], ["O", 0.0394, 0.0123, 0.8998], ["O", 0.7454, 0.5395, 0.94], ["O", 0.149, 0.2173, 0.5474], ["O", 0.057, 0.3084, 0.675], ["O", 0.2589, 0.1675, 0.622], ["O", 0.0998, 0.3687, 0.8358], ["O", 0.8594, 0.0352, 0.7962], ["O", 0.0354, 0.1607, 0.9777], ["O", 0.8539, 0.6771, 0.5631], ["Al", 0.6254, 0.9312, 0.8615], ["O", 0.6999, 0.7813, 0.8442], ["Al", 0.2329, 0.8348, 0.5343], ["Sm", 0.6123, 0.8995, 0.6268], ["Sm", 0.2801, 0.3185, 0.8113], ["O", 0.3287, 0.347, 0.9768], ["Al", 0.5638, 0.6985, 0.8427], ["O", 0.8284, 0.4569, 0.616], ["Al", 0.0182, 0.809, 0.7621], ["O", 0.3692, 0.8032, 0.5622], ["Sm", 0.069, 0.9372, 0.6701], ["O", 0.3903, 0.5519, 0.5744], ["O", 0.7279, 0.2531, 0.8036], ["Sm", 0.0491, 0.2315, 0.6048], ["Al", 0.0268, 0.2912, 0.8747], ["O", 0.7037, 0.0817, 0.9693], ["O", 0.492, 0.0257, 0.5795], ["O", 0.9571, 0.8577, 0.8537], ["O", 0.1714, 0.4942, 0.9519], ["O", 0.242, 0.0255, 0.9519], ["Al", 0.9938, 0.707, 0.5912], ["O", 0.2558, 0.3439, 0.7322], ["O", 0.5118, 0.4093, 0.8048], ["Al", 0.6213, 0.1202, 0.9259], ["Al", 0.7707, 0.035, 0.6946], ["O", 0.5709, 0.5525, 0.468], ["Al", 0.1149, 0.1078, 0.9352], ["O", 0.76, 0.9978, 0.8776], ["O", 0.8118, 0.6249, 0.6976], ["O", 0.7832, 0.9339, 0.5715], ["Al", 0.1612, 0.1112, 0.5074], ["O", 0.1441, 0.2495, 0.9103], ["O", 0.2456, 0.8406, 0.6562], ["Al", 0.3713, 0.3914, 0.6984], ["Al", 0.9059, 0.0178, 0.861], ["O", 0.3233, 0.4016, 0.8806], ["Al", 0.433, 0.5288, 0.7798], ["Al", 0.0716, 0.8536, 0.8952], ["Sm", 0.2646, 0.6678, 0.6155], ["O", 0.0469, 0.0669, 0.475], ["O", 0.3232, 0.8778, 0.7405], ["O", 0.2163, 0.1004, 0.7053], ["Al", 0.4786, 0.9109, 0.5434], ["O", 0.1261, 0.7576, 0.565], ["O", 0.4837, 0.9457, 0.4891], ["Sm", 0.3595, 0.1758, 0.5611], ["O", 0.7332, 0.0706, 0.6418], ["Al", 0.6703, 0.4054, 0.7987], ["Al", 0.8418, 0.7694, 0.6728], ["Al", 0.3715, 0.8658, 0.6882], ["Sm", 0.5177, 0.3585, 0.8795], ["Al", 0.254, 0.0152, 0.7573], ["O", 0.5601, 0.5875, 0.8812], ["O", 0.0886, 0.9575, 0.7606], ["O", 0.0413, 0.7823, 0.9444], ["O", 0.8901, 0.8939, 0.4577], ["Sm", 0.3096, 0.7864, 0.8095], ["O", 0.481, 0.7689, 0.6688], ["O", 0.5967, 0.8014, 0.5556], ["O", 0.1305, 0.7299, 0.7871], ["O", 0.1247, 0.6163, 0.4537], ["O", 0.4578, 0.499, 0.7257], ["O", 0.4441, 0.0156, 0.6792], ["Sm", 0.0718, 0.5481, 0.8068], ["O", 0.8532, 0.2003, 0.5782], ["O", 0.6617, 0.1014, 0.7322], ["Al", 0.5079, 0.1234, 0.7179], ["O", 0.2902, 0.7545, 0.4892], ["O", 0.505, 0.2234, 0.9452], ["Sm", 0.3745, 0.8901, 0.9158], ["O", 0.4902, 0.6687, 0.7946], ["O", 0.2353, 0.9899, 0.5312], ["O", 0.2876, 0.1872, 0.485], ["O", 0.6621, 0.5333, 0.553], ["O", 0.9262, 0.1789, 0.8569], ["O", 0.9468, 0.8033, 0.6319], ["O", 0.8626, 0.8848, 0.9839], ["O", 0.5941, 0.507, 0.6325], ["O", 0.9032, 0.3723, 0.893], ["Sm", 0.5987, 0.6181, 0.6915], ["O", 0.517, 0.4534, 0.9515], ["Sm", 0.9658, 0.4879, 0.6696], ["Al", 0.4381, 0.0774, 0.814], ["O", 0.9027, 0.6118, 0.8611], ["O", 0.7163, 0.7141, 0.633], ["Al", 0.8531, 0.7471, 0.8386], ["O", 0.4414, 0.2437, 0.6875], ["O", 0.4814, 0.8277, 0.8572], ["O", 0.2173, 0.8175, 0.8778], ["O", 0.4957, 0.3142, 0.5841], ["O", 0.5363, 0.0036, 0.9028], ["O", 0.6781, 0.229, 0.8919], ["Al", 0.1371, 0.2486, 0.7181], ["Al", 0.9797, 0.0773, 0.7615], ["O", 0.9912, 0.0475, 0.6188], ["O", 0.0805, 0.197, 0.7665], ["O", 0.4206, 0.2032, 0.8445], ["Al", 0.2415, 0.3744, 0.925], ["O", 0.883, 0.3566, 0.9847], ["O", 0.3796, 0.8686, 0.9892], ["Sm", 0.7006, 0.3234, 0.5722], ["Al", 0.7129, 0.0993, 0.7886], ["Al", 0.4576, 0.45, 0.6099], ["O", 0.9567, 0.4658, 0.4816], ["O", 0.916, 0.0692, 0.7107], ["O", 0.7387, 0.7442, 0.4915]]}, "definitions": "The barrier for holes is the channel's valence edge less the insulator's, and that for electrons is the insulator's conduction edge less the channel's. By our own rule, the glass's valence edge passes over one filled level for every 20 anions, which in oxides usually puts it 0.2 to 0.7 eV under the highest, and with nitrogen can put it further. Its conduction edge passes over up to as many empty levels that are spread over fewer than ten atoms.", "run_times": ["r²SCAN and HSE06 on the channel's crystal in our DFT code (8 atoms): 40 s on 16 vCPUs (AMD EPYC).", "melt, quench and vibrations of the glass with PET-MAD, 6 runs (115 atoms): 1,391 to 3,081 s each on 4 vCPUs (AMD EPYC, Intel Xeon).", "r²SCAN relaxation of the glass in our DFT code, 6 runs (115 atoms): 122 to 533 s each on 16 vCPUs (AMD EPYC, Intel Xeon).", "levels of the glass in our DFT code, once with HSE06 and twice with dielectric-dependent PBE0, 6 runs (115 atoms): 347 to 653 s each on 16 vCPUs (Intel Xeon).", "melt and quench of the insulator on the channel with PET-MAD, 10 runs (229 atoms): 768 to 1,662 s each on 16 vCPUs (AMD EPYC, Intel Xeon).", "r²SCAN relaxation of the stack in our DFT code, 10 runs (229 atoms): 138 to 386 s each on 16 vCPUs (AMD EPYC, Intel Xeon)."]}